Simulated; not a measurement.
{"formula": "Ga2S3", "space_group": "Imm2", "property": "orbital make-up of the electronic states", "method": {"name": "r²SCAN, with Löwdin's projections of the states", "program": "our DFT code", "known_error": "In our tests on 61 crystals, our DFT code and VASP agreed within 0.05 eV on a centre and 1 point on a share nine times in ten, but another choice of orbitals often changes a share by 10 to 60% of itself, and typically moves a centre by 0.1 eV, or by 0.3 for an early metal's d and 0.7 for a metal's p."}, "notes": ["Our DFT code projects the states on free atoms' orbitals, made orthogonal by Löwdin's method, and our own script averages over energy, so counts and shares are approximate.", "A shell's centre is the mean energy of the middle 80% of its filled states, over all its element's atoms, and its marks are the means around their 10% and 90% points. Its count includes its share of the bonds, so a formally empty shell has one too.", "Energies are from the valence-band top, and states are counted down to −17 eV. A shell may have gaps between its marks, so its centre is a mean and needn't be a level. Weight in a distant band can pull a mark far out, and the centre too.", "The shares of the highest filled and the lowest empty state are means over any states that are degenerate with them. Those within 0.3 eV can differ, since a flatter band nearby can outweigh that state.", "The rest of the states lies in shells that aren't named, such as most elements' outer s, or in no orbital, as between the atoms.", "The remaining notes are on the crystal's structure and ground state.", "The gap in r²SCAN is typically 20 to 30% too narrow, by our tests."], "structure": {"cell": {"a": 3.677, "b": 11.139, "c": 5.365}, "sites": [["Ga", "4d", 0, 0.1592, 0], ["S", "2a", 0, 0, 0.2434], ["S", "4d", 0, 0.3337, 0.236]], "relaxed_in": "r²SCAN", "starting_structure": "a calculated one from the Alexandria database"}, "values": {"filled_shells": {"Ga 4s": {"electrons_per_atom": 1.0, "centre_eV": -8.13, "lower_mark_eV": -14.1, "upper_mark_eV": -4.7}, "Ga 4p": {"electrons_per_atom": 1.7, "centre_eV": null, "lower_mark_eV": null, "upper_mark_eV": -2.4}, "S 3p": {"electrons_per_atom": 4.6, "centre_eV": -3.12, "lower_mark_eV": -6.4, "upper_mark_eV": -1.2}}, "shares_within_0.3_eV_of_the_valence_band_top_percent": {"S 3p": 96, "Ga 4p": 3, "the rest": 1}, "shares_within_0.3_eV_of_the_conduction_band_bottom_percent": {"Ga 4s": 48, "S 3p": 27, "Ga 4p": 5, "the rest": 20}, "shares_of_the_highest_filled_state_percent": {"S 3p": 98, "Ga 4p": 1, "the rest": 1}, "shares_of_the_lowest_empty_state_percent": {"Ga 4s": 50, "S 3p": 24, "Ga 4p": 4, "the rest": 22}}, "ground_state": {"method": "r²SCAN", "program": "our DFT code", "energy_above_hull_meV_per_atom": 0, "magnetic_order": "none"}, "notes_on_the_results": {"notes": ["Part of Ga 4p lies far down, among the s bands, which pull its lower mark down to −13.7 eV, and can pull its centre too, which comes out at −6.59 eV, so neither is given as a value."]}, "run_times": {"this_property": ["Our DFT code, r²SCAN single point with density of states (5 atoms, 7×7×7 k-mesh, 16×16×16 k-mesh for the density of states): 16 s on 16 vCPUs (AMD EPYC)."]}}